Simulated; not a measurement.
{"defect": "a vacancy of S", "passivant": "O", "place": "1.5 Å into the monolayer WS₂ from interface 1, monolayer WS₂ under amorphous HfO₂", "stack": "amorphous HfO₂ on monolayer WS₂", "series": ["the passivants of one S vacancy (at S7, a vacancy of S) in a stack of amorphous HfO₂ on monolayer WS₂, by the passivant", "O, at the vacancy that S7 leaves in a stack of amorphous HfO₂ on monolayer MoS₂, and in stacks of the same bonding, by the sheet's metal"], "model": "The clean cell has 198 atoms and is 12.7 × 11.0 Å in the plane. It repeats 6 Å of monolayer WS₂ and 13 Å of amorphous HfO₂, with no vacuum. The periodic stack alternates unstrained monolayer WS₂ with amorphous HfO₂, whose outermost O atoms are 11 Å apart, across van der Waals gaps. One S atom has a weak bond of 2.9 Å to an exposed Hf. The oxide's faces have 2.9 hydroxyl groups per nm². The oxide was melted and quenched alone, between flat walls, on the learned potential NEP89, and then annealed on the learned potential PET-MAD, while a restraint kept the film from polarising along the normal. This one was chosen from 8 that r²SCAN+rVV10 relaxed, by their energies, gaps, built-in fields and odd coordinations. It was made with Mo, of which W then replaced all. r²SCAN+rVV10 aged it by keeping whichever of 294 local disturbances lowered it without ordering the glass further, and relaxed its atoms and its period. It is one model of many possible local structures.", "method": "Plane-wave PAW DFT in our DFT code, with waves that fade out about a cutoff of 510 eV and end at 561, the one k-point (¼, ¼, ¼) and 0.01 eV of Gaussian smearing. The meta-GGA r²SCAN and the screened hybrid HSE06 each relaxed all the atoms, at a fixed lattice. In this stack r²SCAN has rVV10 and HSE06 has D3(BJ), and the others have no dispersion. In the model that corrects for periodic images, the sheet has its bulk crystal's permittivities over one layer's spacing, and a further 0.6 Å of vacuum, with smoothed edges, parts it from the insulator on each side. That width was fitted to the far atoms' potentials in 58 charged states of such stacks with glasses, and in five with h-BN. The learned potential PET-MAD, which knows no charge, relaxed 48 starts of the bare defect and 42 with the passivant, and proposed their forms. Rough neutral single points, and then the relaxed states' orbitals, suggested which charges could be stable with the Fermi level between about -0.3 and 2.3 eV on HSE06's scale below. No charge past ±4 was tried, nor past ±2 in a cell that differs from the clean one only by an O atom or an added H. r²SCAN relaxed the likeliest forms, and any that were built by rule, with the charge +2, +1, 0, −1, −2, −3 or −4 when bare and +1, 0, −1 or −2 with the passivant. In each charge that the bare defect or the passivated one held, it also relaxed any new form among the lowest two that another learned potential found from those forms and 32 or more distortions. For the bare and the passivated defect that search had two rounds, whose starts and forms are counted together, repeats included. The second had more and other distortions, and handed up to twice as many forms to r²SCAN. HSE06 relaxed the lowest of them, and further starts. Each charge's lowest state was then solved again with a free spin and a search for lower electronic states. A charge counts only if it stays at the defect, and its periodic images are removed by this study's own solution of Komsa and Pasquarello's model for layered dielectrics. The single points are only of the charges that HSE06 holds. So small a cell can't show a shallow level. A layer's band edges are calculated apart, in the same functional on a k-mesh, and lined up by the potential at its inner atoms. They are the bulk material's, and lack a thin layer's confinement, though a monolayer's are those of the lone sheet. A crystal's have r²SCAN's shift from spin–orbit coupling, which nothing else has, and a glass's lie in the tails of its bands. No energy has vibrations or temperature.", "known_errors": "Against 10 measured activation energies of H₂'s reaction with dangling bonds and of the H's loss, with zero-point terms, HSE06 was 0.35 eV off on average (16% of their size). That missed our marks, but beat predicting no change between like cases. The others' mean misses were: HISS 0.36 eV (17%), r²SCAN 0.39 eV (18%). At the Si and Ge of a channel, its barriers counted from H₂ in the gas were on average 0.33 eV too low (21%), and its energies to free an H atom 0.48 eV too high (18%). Some of the measured barriers count from H₂ dissolved in the oxide, which could move that first error by 0.1 eV (6%) either way. Those are all in Si, SiGe, SiC or SiO₂, and no other material's, passivant's or step's energy was checked. r²SCAN's anharmonic X–H stretches were on average 2.6% from 12 measured ones, some of them on free surfaces. That failed our check, as it did no better between like cases than predicting no change. Against 10 measured levels of dangling bonds at Si and SiC under SiO₂, HSE06 was 0.58 eV off on average (28% of the gap). That failed our check, as it did no better between like cases than predicting no change. On Si its +1/0 levels were on average 0.31 eV too low (28%), and its 0/−1 levels 0.13 eV too high (12%). On SiC those of a C adatom over a second-layer C, which may not be the measured centre, were 2.01 eV too high (62%). Against 46 measured levels of main-group defects in bulk crystals, placed in the middle of such stacks' channels, HSE06 gave a value for 43, and was 0.13 eV off on average (7% of the gap). That missed our marks, but beat predicting no change between like cases. Against 24 measured levels of transition metals placed likewise, HSE06 was 0.18 eV off on average (13% of the gap). That passed our check. Against 9 measured levels in insulators, which are less surely assigned, HSE06 gave a value for 7, and was 0.54 eV off on average (8% of the insulator's calculated gap), mostly too low. That missed our marks, but beat predicting no change between like cases. Against 36 measured valence offsets at insulators, HSE06 was 0.73 eV off on average (36% of their size), mostly too low. That missed our marks, but beat predicting no change between like cases. HSE06's isotropic hyperfine couplings were a median of 22% from 9 measured ones. That missed our marks, but beat predicting no change between like cases. A 4×4 k-mesh moved r²SCAN's formation energies of seven defects by up to 0.03 eV (about 1%) in a stack on Si that is 12 Å wide, and a Si vacancy's by 0.18 eV (about 5%) in one of 11 Å. The search for forms had one round unless the method says two, and it can miss a lower one, above all in a glass. After one round, a harder search put some charge over 0.1 eV lower in r²SCAN in 18 of 70 random defects, by 0.55 eV on average (19% of those formation energies) and up to 1.3. After two, a third round did so in 8 of 50 others, by 0.47 eV on average (23% of those formation energies) and up to 1.0. A state with fewer than two unpaired electrons had our DFT code's light search for lower electronic states, and its standard one lowered none of 180 such states. In 139 defects, VASP's r²SCAN levels on the same structures differed by 0.02 eV on average (0.8% of the first layer's HSE06 gap). In 73 cases drawn at random, a wider search from another seed found a passivated form over 0.1 eV lower in r²SCAN for 21, by up to 3.44 eV (74% of its binding energy). In 69 cases, VASP's r²SCAN binding energy on the same structures differed by 0.03 eV on average (0.5%).", "notes": ["Bare: At a level outside the gap of monolayer WS₂, one of the two charges would in time give its carrier to those bands. It stays at the defect here, since this thin cell's gap is wider or its own atoms hold it.", "With the passivant: None of the other charges that were tried gave HSE06 a deep level in that range. This cell can't show a shallow level."], "conventions": "Edges, levels and orbitals count from each functional's own valence edge of monolayer WS₂, where that layer comes nearest to the bare defect. A built-in field makes that edge vary with depth, which moves any energy that changes the charge. A binding energy is what it takes to remove the passivant, and a reaction energy is negative where passivation gives energy off. An energy at an edge or at mid-gap has the Fermi level there in monolayer WS₂, and each defect in its lowest held charge. Atoms keep their numbers in the clean stack, added ones follow those, and z runs across the layers. Each near atom is at its periodic image nearest the defect, so a bond may cross the cell's edge. An IAO charge is an atom's charge in our DFT code's intrinsic atomic orbitals.", "band_edges_eV": {"HSE06": {"monolayer WS₂": {"valence": 0.0, "conduction": 2.07}, "amorphous HfO₂": {"valence": -1.26, "conduction": 4.3}}, "HISS": {"monolayer WS₂": {"valence": 0.0, "conduction": 2.15}, "amorphous HfO₂": {"valence": -1.71, "conduction": 4.65}}, "TASK": {"monolayer WS₂": {"valence": 0.0, "conduction": 1.78}, "amorphous HfO₂": {"valence": -0.72, "conduction": 4.6}}, "r²SCAN": {"monolayer WS₂": {"valence": 0.0, "conduction": 1.71}, "amorphous HfO₂": {"valence": -0.78, "conduction": 3.64}}}, "binding_energy_eV": {"against a free O atom": {"with both in charge 0": {"HSE06": 7.17, "HISS": 6.97, "r²SCAN": 7.44}, "at the valence edge": {"HSE06": 7.17, "HISS": 6.97, "r²SCAN": 7.44}, "at mid-gap": {"HSE06": 7.17, "HISS": 6.97, "r²SCAN": 7.44}, "at the conduction edge": {"HSE06": 6.63, "HISS": 6.3, "r²SCAN": 7.06}}}, "reaction_energy_at_mid-gap_eV": {"exchanging atoms with O₂ molecules": {"HSE06": -4.46, "HISS": -4.44, "r²SCAN": -4.6}, "from H₂O, giving off H₂": {"HSE06": -1.84, "HISS": -1.68, "r²SCAN": -2.12}}, "effect on the gap of monolayer WS₂": {"bare, it has a deep level in the gap; with the passivant, it is neutral across the gap": ["HSE06", "HISS", "r²SCAN"]}, "lowest_held_charges_as_the_Fermi_level_rises_through_that_gap": {"bare": {"HSE06": ["0", "−1"], "HISS": ["0", "−1"], "TASK": ["0", "−1"], "r²SCAN": ["0", "−1"]}, "passivated": {"HSE06": ["0"], "HISS": ["0"], "r²SCAN": ["0"]}}, "charge_transition_levels_eV": {"bare": {"0/−1": {"HSE06": 1.53, "HISS": 1.48, "TASK": 1.54, "r²SCAN": 1.34}, "−1/−2": {"HSE06": 2.16, "HISS": 2.26, "TASK": 2.14, "r²SCAN": 1.92}}, "passivated": "No deep level was found."}, "agreement_of_the_functionals": {"spread_of_the_binding_energy_at_mid-gap": "0.47 eV, or 7% of HSE06's binding energy", "all_give_the_reaction_with_the_elements_one_sign": true, "all_give_one_effect_on_the_gap": true}, "bare_at_mid-gap_in_HSE06": [{"charge": "0", "net_spin_moment_mu_B": 0, "atoms": [{"atom": "W20", "bonds_angstrom": {"S8": 2.369, "S11": 2.381, "S22": 2.386, "S21": 2.392, "S10": 2.395}, "iao_charge": 0.4, "iao_charge_in_the_clean_stack": 0.43}, {"atom": "W6", "bonds_angstrom": {"S8": 2.37, "S3": 2.384, "S28": 2.387, "S2": 2.391, "S27": 2.397}, "iao_charge": 0.4, "iao_charge_in_the_clean_stack": 0.43}, {"atom": "W17", "bonds_angstrom": {"S8": 2.373, "S40": 2.379, "S19": 2.392, "S18": 2.394, "S39": 2.404}, "iao_charge": 0.38, "iao_charge_in_the_clean_stack": 0.42}], "distances_across_the_defect_angstrom": {"W20–W17": 3.04, "W6–W17": 3.04, "W20–W6": 3.05}, "largest_move_of_a_host_atom_angstrom": {"within 5 Å": 0.15, "beyond": 0.09}, "localised_orbitals": [{"eV": 1.75, "spin": "both", "filling": 0.0, "share_on_the_near_atoms": 0.71, "largest_shares": {"W17": 0.21, "W20": 0.17, "W6": 0.16}}, {"eV": 1.78, "spin": "both", "filling": 0.0, "share_on_the_near_atoms": 0.73, "largest_shares": {"W6": 0.2, "W20": 0.19, "W17": 0.15}}], "included_correction_for_periodic_images_eV": 0.0}], "passivated_in_HSE06": [{"charge": "0", "net_spin_moment_mu_B": 0, "atoms": [{"atom": "O199", "bonds_angstrom": {"W17": 2.057, "W20": 2.061, "W6": 2.061}, "bond_angles_degrees": [95.3, 95.4, 95.5], "iao_charge": -0.68}], "new_bonds_angstrom": {"W6–O199": 2.06, "W17–O199": 2.06, "W20–O199": 2.06}, "largest_move_of_a_host_atom_angstrom": {"within 5 Å": 0.15, "beyond": 0.07}, "included_correction_for_periodic_images_eV": 0.0, "near_atoms_angstrom": {"O199": [0.0, 0.0, 0.0], "W17": [1.52, -0.88, -1.07], "W20": [0.0, 1.76, -1.07], "W6": [-1.53, -0.88, -1.07], "S8": [-0.01, 0.0, -2.71], "S18": [3.1, 0.0, 0.51], "S10": [-1.54, 2.7, 0.52], "S39": [1.56, -2.69, 0.52], "S21": [1.55, 2.7, 0.5], "S27": [-1.56, -2.7, 0.51], "S2": [-3.12, -0.02, 0.52], "O160": [-1.94, 0.67, 3.13], "W9": [-3.15, 1.81, -1.02], "W38": [0.0, -3.64, -1.03], "W32": [3.15, 1.82, -1.05], "S40": [1.59, -2.73, -2.57], "S11": [-1.58, 2.74, -2.57]}}], "charges_tried_and_not_held_with_the_passivant": {"HSE06": {"+1": "a hole lay in the stack's own filled states, wholly or in part"}, "r²SCAN": {"+1": "a hole lay in the stack's own filled states, wholly or in part", "−1": "an electron lay in the stack's own empty states, wholly or in part", "−2": "an electron lay in the stack's own empty states, wholly or in part"}}, "run_times": ["r²SCAN relaxation in our DFT code, 15 runs (197 to 198 atoms): 143 to 522 s each on 16 vCPUs (AMD EPYC).", "search of the defect's forms with the learned potential PET-MAD, 4 runs (197 to 198 atoms): 118 to 170 s each on 16 vCPUs (AMD EPYC).", "r²SCAN single point with a search for lower states in our DFT code, 5 runs (197 to 198 atoms): 217 to 1,332 s each on 16 vCPUs (AMD EPYC, Intel Xeon).", "r²SCAN rough single points on the proposed forms in our DFT code, 2 runs (197 to 198 atoms): 56 to 194 s each on 16 vCPUs (AMD EPYC, Intel Xeon 6975P-C).", "relaxations with a learned potential, and not DFT, 10 runs (197 to 198 atoms): 2 to 10 s each on one shared H100.", "HSE06 relaxation in our DFT code (198 atoms): 1,190 s on 16 vCPUs (AMD EPYC).", "HSE06 single point with a search for lower states in our DFT code, 3 runs (197 to 198 atoms): 57 to 67 s each on one H200.", "HSE06 relaxation in our DFT code, 4 runs (197 atoms): 23 to 72 s each on one H200.", "HSE06 relaxation in our DFT code, 3 runs (197 to 198 atoms): 18 to 44 s each on one H100.", "HSE06 single point with a search for lower states in our DFT code, 2 runs (197 to 198 atoms): 56 to 87 s each on one H100.", "HISS single point with a search for lower states in our DFT code, 2 runs (197 atoms): 81 to 99 s each on one H200.", "HISS single point with a search for lower states in our DFT code, 3 runs (197 to 198 atoms): 74 to 162 s each on one H100.", "TASK single point with a search for lower states in our DFT code, 2 runs (197 atoms): 26 to 27 s each on one H200.", "TASK single point with a search for lower states in our DFT code (198 atoms): 602 s on 16 vCPUs (AMD EPYC).", "TASK single point with a search for lower states in our DFT code (197 atoms): 28 s on one H100.", "r²SCAN relaxation in our DFT code, 6 runs (198 atoms): 16 to 29 s each on one H100.", "r²SCAN single point with a search for lower states in our DFT code (198 atoms): 17 s on one H100."]}